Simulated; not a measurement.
{"property": "hyperfine couplings of a paramagnetic defect, as ESR and ENDOR would see them", "host": "orthorhombic Si₂N₂O", "formula": "Si2N2O", "defect": "a vacancy of Si", "symbol": "v_Si", "charge": -3, "spin_S": "1/2", "method": "Every coupling is calculated by DFT, and not measured, in the plane-wave PAW program VASP 6.6.1 (a patched build), with the tensors as in Szász, Hornos, Marsman and Gali (Phys. Rev. B 88, 075202). Each is under its method's name: the screened hybrid HSE06; DD-PBE0, an unscreened hybrid with a share of 1/ε∞ = 0.311 of exact exchange (with ε∞ from r²SCAN in our DFT code); the meta-GGA r²SCAN; or the GGA PBEsol. With less exact exchange a trapped carrier tends to spread further. The cell has 160 sites, on r²SCAN's lattice from our DFT code, with the Γ point alone, a cutoff of 400 eV and the PAW files N, O and Si_GW. The starting structure and the spin came from an earlier search over sites, shapes and spins, in r²SCAN and HSE06 in our DFT code. HSE06 relaxed it at that spin, aiming at forces under 0.05 eV/Å. Each method was then made self-consistent at that one structure and spin, from HSE06's orbitals. The contact term includes VASP's perturbative term for the core's polarisation at N and O, which VASP finds with a GGA's potential in every method. It leaves out the frozen core's polarisation at Si. The calculation is scalar-relativistic, with no spin–orbit coupling, and so has no g shift and no orbital term. It has no vibrations either. Nuclear spins, moments and abundances are from EasySpin's table, after Stone (IAEA INDC(NDS)-0658 and 0650).", "lab_check": "For nuclei other than transition-metal guests' own, the method passed its check against 73 measured couplings of 45 centres: HSE06's median error in a coupling's size was 7%, with 65 within 30%. DD-PBE0's was 7%, r²SCAN's 10% and PBEsol's 19%. HSE06's median error in 16 measured quadrupole couplings' sizes was 8%, and 58 of 71 centres had the point group of their source's model. Signs weren't checked, and many of the measured values were read from abstracts or from others' tables. Another 8 measured centres have no finished calculation.", "known_error": "In tests in HSE06 on a few centres, the largest coupling of the atom with the most spin changed by up to 7% in a cell twice as large (5 centres, in SiC, AlN, Si₃N₄ and HfO₂), by up to 3% with a higher cutoff and finer grids (9 centres), and by under 1% when relaxed further (10). In the first two of those tests, weaker couplings changed by up to 11% and 6%. All of those were at the Γ point. For five more centres in smaller cells of InGaZnO₄, In₂O₃ and ZnO, three of them at a mean-value point, the higher cutoff and finer grids changed none by over 4%. In narrower gaps the spin reaches further, and the errors are larger: for Se⁺ in Si, in PBEsol, 512 sites on a mesh changed the nearest Si's coupling by about 20%, and a weaker one by over a factor of two. Each PAW file was tested on a few small radicals or free ions, against all-electron X2C in PySCF in the same functional, with the coupling's operator by our own code. Each isotope below has VASP's error in a for the worst test with s-like spin, and for the worst with pure p or d spin, whose a comes from polarisation alone, where there was such a test. Those errors are percentages of the all-electron HSE06 value, and a positive one lies on the side away from zero. With p or d spin, much of r²SCAN's and PBEsol's difference from HSE06 in a is this error in the core's treatment, so b and the atoms' spins compare the functionals more fairly. The field gradients weren't tested in that way. Quadrupole couplings of B, Zn, Ga, Ge and In may be somewhat off. Searching 61 defects again, with three times the random moves, found a lower state at 7 of their 183 stable charges (4%).", "definitions": "Couplings are for H = S·A·I, with the state's whole spin S, and include the sign of the isotope's magnetic moment. The isotropic part a is the contact term. The axial part b is half of the dipolar principal value of largest size, so an axial tensor has a + 2b along its axis and a − b across it. At g = 2, 28.0 MHz splits a line by 1 mT. Vzz is the electric field gradient's principal value of largest size, and η is |Vxx − Vyy|/|Vzz|. In the methods other than HSE06, b and Vzz are from the principal values whose axes lie nearest to HSE06's. An atom's spin is the net spin, in electrons, of all the space that is nearer to it than to any other atom, so a vacancy's is shared among its neighbours. The parts by angular momentum are those within its PAW sphere, which misses much of a diffuse orbital and can take in some of a neighbour's. Places are in Å from the defect's middle. They and the axes are in the Cartesian frame of the primitive cell below. A small v is a vacancy.", "structure_in_HSE06": {"in_words": "One Si lies between the sites, with 2 O at 1.67 Å and 2 N at 1.67 to 1.74 Å. A 4-fold site of Si is empty, 1.29 Å from the Si. A 4-fold site of Si is empty, 1.99 Å from the Si. The two empty sites are 2.94 Å apart. A host's atom between the sites, with an empty site beside it, has sometimes just swung aside, with its bonds whole.", "atoms_as_element_x_y_z_spin": ["Si -0.41 0.05 0.35 0.01", "O -1.42 -0.99 1.16 0.01", "N 0.47 -0.79 -0.79 0.70", "O -1.46 0.98 -0.56 0.01", "N 0.42 0.86 1.65 0.00", "N 0.49 0.63 -3.16 0.18", "N 1.30 -2.12 1.78 0.03", "N 1.36 2.13 -0.61 0.00"]}, "spin_on_all_atoms_by_element": {"HSE06": {"N": 0.96, "O": 0.01, "Si": 0.03}, "DD-PBE0": {"N": 0.96, "O": 0.01, "Si": 0.03}, "r²SCAN": {"N": 0.96, "O": 0.01, "Si": 0.03}, "PBEsol": {"N": 0.93, "O": 0.02, "Si": 0.05}}, "isotopes": {"²⁹Si": {"I": "1/2", "γ/2π_MHz/T": -8.465, "natural_abundance_percent": 4.6832, "tests_on_radicals": {"with s-like spin": {"all_electron_a_in_HSE06_MHz": -416, "VASP's_error_percent": {"HSE06": 1, "r²SCAN": -5, "PBEsol": 2}}, "with pure p spin": {"all_electron_a_in_HSE06_MHz": -145, "VASP's_error_percent": {"HSE06": 3, "r²SCAN": -15, "PBEsol": 8}}, "VASP's_error_in_b_in_HSE06_percent": -1}}, "¹⁴N": {"I": "1", "γ/2π_MHz/T": 3.078, "Q_barn": 0.02044, "natural_abundance_percent": 99.632, "tests_on_radicals": {"with s-like spin": {"all_electron_a_in_HSE06_MHz": 127, "VASP's_error_percent": {"HSE06": 2, "r²SCAN": 13, "PBEsol": 5}}, "with pure p spin": {"all_electron_a_in_HSE06_MHz": 26.2, "VASP's_error_percent": {"HSE06": 6, "r²SCAN": 67, "PBEsol": 22}}, "VASP's_error_in_b_in_HSE06_percent": 3}}, "¹⁷O": {"I": "5/2", "γ/2π_MHz/T": -5.774, "Q_barn": -0.0256, "natural_abundance_percent": 0.038, "tests_on_radicals": {"with s-like spin": {"all_electron_a_in_HSE06_MHz": -275, "VASP's_error_percent": {"HSE06": 3, "r²SCAN": 15, "PBEsol": 6}}, "with pure p spin": {"all_electron_a_in_HSE06_MHz": -58.8, "VASP's_error_percent": {"HSE06": 5, "r²SCAN": 69, "PBEsol": 19}}, "VASP's_error_in_b_in_HSE06_percent": 2}}}, "about_the_shells": "No symmetry was imposed on the runs. The approximate point group has those of the crystal's operations that keep the nearby atoms within 0.07 Å (0.2 Å in a flexible network, if its bonds match), and the main spins and their couplings within 15%, in HSE06 or on a mesh if one was run. Spins and tensors are averaged over it, since the supercell and its k-point often have less symmetry than the defect. Where they split like nuclei by more than that, the group found is too low. A shell is the nuclei of one element that lie about as far from the defect's middle and whose principal values match within about 5% of the largest, by symmetry or by chance. Its values are their mean, and its place, neighbours and axis are those of one of them. Only the defect's own atoms, those with the most spin and the most strongly coupled are given, and none that lies nearly as close to the defect's image in the next cell. The values are for one frozen structure, whose spin can be gathered on fewer atoms than ESR finds. A real centre that hops or tunnels between like distortions shows their average, and one on another of the host's sites may differ.", "approximate_point_group": "C1", "shells": [{"nucleus": "²⁹Si", "count": 1, "role": "the defect's own", "place_Å": "-0.41 0.05 0.35", "from_the_nearest_atom_with_the_most_spin_Å": 1.67, "neighbours": "2 O at 1.67 Å and 2 N at 1.67 to 1.74 Å", "spin_on_each_atom": {"HSE06": 0.01, "DD-PBE0": 0.01, "r²SCAN": 0.007, "PBEsol": 0.011}, "spin_in_its_sphere_in_HSE06": {"s": -0.003, "p": -0.002, "d": 0.008}, "isotropic_a_MHz": {"HSE06": 27.8, "DD-PBE0": 30.1, "r²SCAN": 29.1, "PBEsol": 18.9}, "axial_b_MHz": {"HSE06": -2.35, "DD-PBE0": -2.43, "r²SCAN": -2.2, "PBEsol": -2.14}, "principal_values_in_HSE06_MHz": [30.6, 29.7, 23.1], "axis_of_b_in_HSE06": "-0.35 0.93 -0.12"}, {"nucleus": "¹⁴N", "count": 1, "role": "the one with the most spin in HSE06", "place_Å": "0.47 -0.79 -0.79", "neighbours": "2 Si at 1.65 to 1.67 Å", "spin_on_each_atom": {"HSE06": 0.697, "DD-PBE0": 0.733, "r²SCAN": 0.657, "PBEsol": 0.558}, "spin_in_its_sphere_in_HSE06": {"s": 0.023, "p": 0.463}, "isotropic_a_MHz": {"HSE06": 40.2, "DD-PBE0": 42.8, "r²SCAN": 55.9, "PBEsol": 27.5}, "core's_part_of_a_in_HSE06_MHz": -33.2, "axial_b_MHz": {"HSE06": 33.7, "DD-PBE0": 35.2, "r²SCAN": 32.4, "PBEsol": 26.7}, "principal_values_in_HSE06_MHz": [107, 7.26, 5.81], "axis_of_b_in_HSE06": "0.00 -0.67 0.74", "quadrupole_coupling_eQVzz/h_MHz": {"HSE06": 4.59, "DD-PBE0": 4.87, "r²SCAN": 4.22, "PBEsol": 3.44}, "η_in_HSE06": 0.83}, {"nucleus": "¹⁴N", "count": 1, "place_Å": "0.49 0.63 -3.16", "from_the_nearest_atom_with_the_most_spin_Å": 2.77, "neighbours": "2 Si at 1.63 to 1.64 Å", "spin_on_each_atom": {"HSE06": 0.179, "DD-PBE0": 0.155, "r²SCAN": 0.203, "PBEsol": 0.243}, "spin_in_its_sphere_in_HSE06": {"s": 0.013, "p": 0.123}, "isotropic_a_MHz": {"HSE06": 33.1, "DD-PBE0": 31.8, "r²SCAN": 38.2, "PBEsol": 34.0}, "core's_part_of_a_in_HSE06_MHz": -8.36, "axial_b_MHz": {"HSE06": 8.88, "DD-PBE0": 7.79, "r²SCAN": 9.92, "PBEsol": 11.2}, "principal_values_in_HSE06_MHz": [50.9, 24.5, 24.1], "axis_of_b_in_HSE06": "0.12 -0.23 0.96", "quadrupole_coupling_eQVzz/h_MHz": {"HSE06": -1.27, "DD-PBE0": -1.16, "r²SCAN": -1.28, "PBEsol": -1.51}, "η_in_HSE06": 0.65}, {"nucleus": "²⁹Si", "count": 1, "place_Å": "1.47 -1.95 -1.41", "from_the_nearest_atom_with_the_most_spin_Å": 1.65, "neighbours": "1 O at 1.63 Å and 3 N at 1.65 to 1.74 Å", "spin_on_each_atom": {"HSE06": 0.006, "DD-PBE0": 0.006, "r²SCAN": 0.003, "PBEsol": 0.008}, "spin_in_its_sphere_in_HSE06": {"s": -0.003, "p": -0.005, "d": 0.01}, "isotropic_a_MHz": {"HSE06": 30.6, "DD-PBE0": 32.9, "r²SCAN": 31.2, "PBEsol": 20.4}, "axial_b_MHz": {"HSE06": -1.7, "DD-PBE0": -1.8, "r²SCAN": -1.52, "PBEsol": -1.51}, "principal_values_in_HSE06_MHz": [32.8, 31.8, 27.1], "axis_of_b_in_HSE06": "-0.46 0.15 0.87"}, {"nucleus": "¹⁴N", "count": 1, "place_Å": "1.30 -2.12 1.78", "from_the_nearest_atom_with_the_most_spin_Å": 3.0, "neighbours": "2 Si at 1.63 Å", "spin_on_each_atom": {"HSE06": 0.033, "DD-PBE0": 0.03, "r²SCAN": 0.041, "PBEsol": 0.058}, "spin_in_its_sphere_in_HSE06": {"s": 0.004, "p": 0.022}, "isotropic_a_MHz": {"HSE06": 10.9, "DD-PBE0": 10.4, "r²SCAN": 13.1, "PBEsol": 14.0}, "core's_part_of_a_in_HSE06_MHz": -1.42, "axial_b_MHz": {"HSE06": 1.69, "DD-PBE0": 1.54, "r²SCAN": 2.03, "PBEsol": 2.58}, "principal_values_in_HSE06_MHz": [14.2, 9.19, 9.15], "axis_of_b_in_HSE06": "-0.29 0.68 -0.67", "quadrupole_coupling_eQVzz/h_MHz": {"HSE06": -1.03, "DD-PBE0": -1.02, "r²SCAN": -0.97, "PBEsol": -1.05}, "η_in_HSE06": 0.84}, {"nucleus": "²⁹Si", "count": 1, "place_Å": "0.20 -0.85 -3.79", "from_the_nearest_atom_with_the_most_spin_Å": 3.01, "neighbours": "3 N at 1.63 to 1.77 Å and 1 O at 1.65 Å", "spin_on_each_atom": {"HSE06": -0.003, "DD-PBE0": -0.004, "r²SCAN": -0.003, "PBEsol": 0.001}, "spin_in_its_sphere_in_HSE06": {"s": -0.001, "p": -0.002}, "isotropic_a_MHz": {"HSE06": 9.71, "DD-PBE0": 8.72, "r²SCAN": 11.5, "PBEsol": 11.5}, "axial_b_MHz": {"HSE06": 0.47, "DD-PBE0": 0.42, "r²SCAN": 0.53, "PBEsol": 0.72}, "principal_values_in_HSE06_MHz": [10.7, 9.43, 9.05], "axis_of_b_in_HSE06": "0.94 0.17 -0.31"}, {"nucleus": "¹⁷O", "count": 1, "place_Å": "-1.42 -0.99 1.16", "from_the_nearest_atom_with_the_most_spin_Å": 2.73, "neighbours": "2 Si at 1.61 to 1.67 Å", "spin_on_each_atom": {"HSE06": 0.009, "DD-PBE0": 0.009, "r²SCAN": 0.009, "PBEsol": 0.009}, "spin_in_its_sphere_in_HSE06": {"s": 0.001, "p": 0.007}, "isotropic_a_MHz": {"HSE06": -5.12, "DD-PBE0": -5.53, "r²SCAN": -5.08, "PBEsol": -3.58}, "core's_part_of_a_in_HSE06_MHz": 1.19, "axial_b_MHz": {"HSE06": -1.86, "DD-PBE0": -1.88, "r²SCAN": -1.9, "PBEsol": -1.7}, "principal_values_in_HSE06_MHz": [-8.83, -3.33, -3.2], "axis_of_b_in_HSE06": "-0.67 0.21 0.71", "quadrupole_coupling_eQVzz/h_MHz": {"HSE06": -4.54, "DD-PBE0": -4.59, "r²SCAN": -4.33, "PBEsol": -4.23}, "η_in_HSE06": 0.4}, {"nucleus": "¹⁴N", "count": 1, "place_Å": "1.16 -3.49 -0.66", "from_the_nearest_atom_with_the_most_spin_Å": 2.79, "neighbours": "3 Si at 1.69 to 1.75 Å", "spin_on_each_atom": {"HSE06": 0.025, "DD-PBE0": 0.025, "r²SCAN": 0.027, "PBEsol": 0.027}, "spin_in_its_sphere_in_HSE06": {"s": 0.001, "p": 0.019}, "isotropic_a_MHz": {"HSE06": 2.74, "DD-PBE0": 3.04, "r²SCAN": 3.07, "PBEsol": 1.85}, "core's_part_of_a_in_HSE06_MHz": -1.41, "axial_b_MHz": {"HSE06": 1.61, "DD-PBE0": 1.61, "r²SCAN": 1.71, "PBEsol": 1.57}, "principal_values_in_HSE06_MHz": [5.97, 1.14, 1.12], "axis_of_b_in_HSE06": "-0.47 0.88 -0.03", "quadrupole_coupling_eQVzz/h_MHz": {"HSE06": -2.17, "DD-PBE0": -2.19, "r²SCAN": -2.05, "PBEsol": -2.02}, "η_in_HSE06": 0.04}], "agreement_between_methods": {"about": "Each is against HSE06. The overlap is 1 − Σ|s − s′|/Σ(|s| + |s′|) over all atoms, and is 1 where their spins are the same. The counts and the mean are over the shells above that have a principal value of 5 MHz or more in HSE06, and the mean is of the changes' sizes, in the principal value whose axis lies nearest to that of HSE06's largest.", "DD-PBE0": {"overlap_of_the_atoms'_spins": 0.96, "shells_with_the_same_sign_of_a": "8 of 8", "same_strongest_shell": true, "mean_change_in_the_largest_principal_value_percent": 7}, "r²SCAN": {"overlap_of_the_atoms'_spins": 0.95, "shells_with_the_same_sign_of_a": "8 of 8", "same_strongest_shell": true, "mean_change_in_the_largest_principal_value_percent": 10}, "PBEsol": {"overlap_of_the_atoms'_spins": 0.86, "shells_with_the_same_sign_of_a": "8 of 8", "same_strongest_shell": true, "mean_change_in_the_largest_principal_value_percent": 24}}, "host_crystal": {"space_group": "Cmc2_1", "primitive_cell_Å": ["0.0000 0.0000 4.8559", "4.4423 2.7505 0.0000", "-4.4423 2.7505 0.0000"], "supercell_matrix": [[-2, 2, 1], [-2, -2, -1], [0, -2, 1]], "nearest_image_Å": 13.5}, "run_times": ["a rough start in PBEsol or PBEsol+U, an HSE06 relaxation, and the couplings in HSE06 and then in the three other methods, in VASP (159 atoms): 4,529 s on 16 vCPUs (AMD EPYC)."]}